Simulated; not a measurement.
{"formula": "Ag4TeSe", "space_group": "Amm2", "property": "optical response and colour of a metal", "method": {"name": "r²SCAN", "program": "dft", "known_error": "In our tests on 21 metals, its reflectance near 633 nm missed the measured one by 4 percentage points in the median, but by 19 to 28 in copper, TiN and AuAl₂, and in an earlier test by 38 in VN."}, "notes": ["The spectrum is that of independent particles, without local fields or spin–orbit coupling. The free electrons' damping isn't calculated, but taken as 0.1 eV. The transitions between bands are smeared by 0.1 eV, and their lifetimes, which would smooth peaks and dips, are left out.", "A reflectance is a flat surface's at normal incidence, and the colour is that of its mirror reflection in daylight. They and ε are means over polarisations. The film is free-standing and has that mean ε, and the sunlight is AM1.5G. The sphere is far smaller than the wavelength, and a value for a range is a mean over photon energy. The dip is the lowest clear local minimum from 390 to 750 nm, and its place is only rough.", "r²SCAN puts the filled d bands of Ag too high, so any transitions from them begin too low, in a true metal by some tenths of an eV.", "The remaining notes are on the crystal's structure and ground state.", "r²SCAN puts Cu's and Ag's filled d levels too high, so such a compound's gap is typically 0.6 to 1.1 eV too narrow, and can close."], "caution": "Some of these results are doubtful; see the notes after them.", "values": {"unscreened_plasma_energy_of_free_electrons_eV": null, "polarisation_of_plasmon_and_onset": "none, as they are those of the mean ε", "lowest_plasmon_eV": null, "interband_onset_eV": null, "reflectance_percent": {"450 nm": 34, "550 nm": 31, "633 nm": 32, "650 nm": 33}, "permittivity_at_633_nm": {"ε1": 8.6, "ε2": 7.5}, "dip_in_reflectance": {"wavelength_nm": 560, "reflectance_percent": 31}, "interband_ε2": {"0.5 eV": 5.6, "0.75 eV": 5.5, "1 eV": 5.8, "1.25 eV": 8.8, "1.5 eV": 10, "2 eV": 7.4, "3 eV": 7.9, "5 eV": 11}, "colour_CIELAB": {"L*": 63, "a*": 2, "b*": -2, "C*": 3}, "sunlight_absorbed_by_an_opaque_piece_percent": 65, "daylight_through_a_10_nm_film_percent": 47, "width_of_hyperbolic_range_eV": 0.0, "absorption_of_a_small_sphere_in_water_um2_per_um3": {"400 to 700 nm": 9.7, "700 to 1350 nm": 4.1}, "mean_interband_ε2_from_800_to_2500_nm": 7.1}, "structure": {"cell": {"a": 6.393, "b": 7.078, "c": 6.038}, "sites": [["Ag", "8f", 0.2612, 0.203, 0], ["Te", "2a", 0, 0, 0.3093], ["Se", "2b", 0.5, 0, 0.7032]], "relaxed_in": "r²SCAN", "starting_structure": "a calculated one from the Alexandria database"}, "ground_state": {"method": "r²SCAN", "program": "dft", "energy_above_hull_meV_per_atom": 30, "magnetic_order": "none"}, "notes_on_the_results": {"notes": ["In this method it is a semimetal, whose few free carriers depend on how the Fermi level is smeared. Their plasma energy comes out about 0.3 eV (0.3 along a, 0.2 along b and 0.3 along c), which is too rough to count as a value, and the plasmon gets none either.", "Up to 8 eV, the mean ε₂ of the transitions between bands has local peaks of 10 at 1.5 eV and 11 at 4.9 eV. It is already over 1 at 0.3 eV, the lowest energy that is looked at, so no onset is given.", "At 633 nm, depending on the polarisation, it reflects 31% along a, 37% along b and 29% along c, a contrast of 8 points.", "The absorption of a small sphere of it in water has no strong, clear peak between 0.5 and 5 eV, but rises to 45 μm² per μm³ by 5 eV. The sphere's plasmon needs ε₁ near −3.5 and a small ε₂.", "From 4.89 eV to 5.36 eV, ε₁ is negative for one polarisation and positive for another. But to count as hyperbolic it has to be larger in size than ε₂ in both, and no such range is 0.05 eV wide. Within that stretch it comes nearest at 5.01 eV, where ε is 1.7 + 10i along a, −1.4 + 9.4i along b and 0.65 + 12i along c."]}, "run_times": {"this_property": ["r²SCAN single point with independent-particle optics (6 atoms, 500 k-points, 39 empty bands): 56 min on 4 vCPUs (AMD EPYC)."]}}